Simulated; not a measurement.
{"formula": "TlAgPbF6", "space_group": "P4_2nm", "property": "orbital make-up of the electronic states", "method": {"name": "r²SCAN, with Löwdin's projections of the states", "program": "our DFT code", "known_error": "In our tests on 61 crystals, our DFT code and VASP agreed within 0.05 eV on a centre and 1 point on a share nine times in ten, but another choice of orbitals often changes a share by 10 to 60% of itself, and typically moves a centre by 0.1 eV, or by 0.3 for an early metal's d and 0.7 for a metal's p."}, "notes": ["Our DFT code projects the states on free atoms' orbitals, made orthogonal by Löwdin's method, and our own script averages over energy, so counts and shares are approximate.", "A shell's centre is the mean energy of the middle 80% of its filled states, over all its element's atoms, and its marks are the means around their 10% and 90% points. Its count includes its share of the bonds, so a formally empty shell has one too.", "What a shell has below the lowest energy that is counted, as in the 2s bands of N, O and F, is left out, so its count can be short.", "Energies are from the valence-band top, and states are counted down to −12 eV, or −17 for Tl 6s and Pb 6s. A shell may have gaps between its marks, so its centre is a mean and needn't be a level. Weight in a distant band can pull a mark far out, and the centre too.", "The shares of the highest filled and the lowest empty state are means over any states that are degenerate with them. Those within 0.3 eV can differ, since a flatter band nearby can outweigh that state.", "The rest of the states lies in shells that aren't named, such as most elements' outer s, or in no orbital, as between the atoms. Most metals' empty p shells aren't projected on, so their neighbours' counts and shares take in part of that weight.", "These states are calculated without spin–orbit coupling, which would split Pb 6p and Tl 6p.", "The remaining notes are on the crystal's structure and ground state.", "r²SCAN puts Cu's and Ag's filled d levels too high, so such a compound's gap is typically 1 to 2 eV too narrow, and can close."], "values": {"filled_shells": {"Tl 6s": {"electrons_per_atom": 0.7, "centre_eV": -6.63, "lower_mark_eV": -7.4, "upper_mark_eV": -3.8}, "Tl 6p": {"electrons_per_atom": 0.5, "centre_eV": -4.6, "lower_mark_eV": -5.3, "upper_mark_eV": -2.7}, "Ag 4d": {"electrons_per_atom": 9.9, "centre_eV": -0.75, "lower_mark_eV": -2.3, "upper_mark_eV": -0.1}, "Pb 6s": {"electrons_per_atom": 1.9, "centre_eV": -5.41, "lower_mark_eV": -7.6, "upper_mark_eV": -1.4}, "Pb 6p": {"electrons_per_atom": 0.6, "centre_eV": -4.36, "lower_mark_eV": -5.3, "upper_mark_eV": -2.9}, "F 2p": {"electrons_per_atom": 5.6, "centre_eV": -3.8, "lower_mark_eV": -5.6, "upper_mark_eV": -2.7}}, "shares_within_0.3_eV_of_the_valence_band_top_percent": {"Ag 4d": 78, "F 2p": 18, "Pb 6s": 1, "Tl 6s": 1, "the rest": 2}, "shares_within_0.3_eV_of_the_conduction_band_bottom_percent": {"Tl 6s": 47, "F 2p": 29, "Pb 6p": 10, "Pb 6s": 2, "Ag 4d": 1, "the rest": 10}, "shares_of_the_highest_filled_state_percent": {"Ag 4d": 77, "F 2p": 20, "Pb 6s": 1, "the rest": 1}, "shares_of_the_lowest_empty_state_percent": {"Tl 6s": 42, "F 2p": 28, "Pb 6p": 13, "Ag 4d": 2, "Tl 6p": 1, "Pb 6s": 1, "the rest": 14}}, "structure": {"cell": {"a": 5.361, "c": 11.172}, "sites": [["Tl", "2a", 0, 0, 0], ["Ag", "2a", 0, 0, 0.3347], ["Pb", "2a", 0, 0, 0.6664], ["F", "4c", 0.1842, 0.1842, 0.1503], ["F", "4c", 0.1878, 0.1878, 0.8518], ["F", "4c", 0.2113, 0.2113, 0.505]], "relaxed_in": "r²SCAN", "starting_structure": "a calculated one from the Alexandria database"}, "ground_state": {"method": "r²SCAN", "program": "our DFT code", "energy_above_hull_meV_per_atom": 57, "magnetic_order": "none"}, "run_times": {"this_property": ["Our DFT code, r²SCAN single point with density of states (18 atoms, 75 k-points, 605-point k-mesh for the density of states): 50 s on 16 vCPUs (Intel Xeon)."]}}